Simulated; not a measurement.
{"formula": "La2Se2S", "space_group": "Ibam", "property": "electric field gradients and quadrupole couplings", "method": {"name": "r²SCAN+rVV10", "program": "dft", "known_error": "In our tests on 74 crystals, 83 quadrupole couplings of various elements lay typically 10% from the measured ones, and within 25% four times in five, though small ones can be far off."}, "notes": ["The gradients are for atoms at rest. Vzz is the tensor's principal value of largest size. A coupling is the size of eQVzz/h, for the isotope's tabulated quadrupole moment Q (Stone, IAEA, INDC(NDS)-0833, 2021)."], "caution": "Some of these results are doubtful; see the notes after them.", "values": {"sites": {"La": {"Vzz_1e21_V_per_m2": -10.3, "asymmetry": 0.36, "Vzz_axis": "at 35° to its shortest bond (to S)", "isotope": "139La", "quadrupole_coupling_size_MHz": 51.1, "highest_NQR_line_MHz": 10.8}, "Se": {"Vzz_1e21_V_per_m2": -5.34, "asymmetry": 0.86}, "S": {"Vzz_1e21_V_per_m2": -2.88, "asymmetry": 0.41, "isotope": "33S", "quadrupole_coupling_size_MHz": 4.84, "highest_NQR_line_MHz": 2.48}}}, "structure": {"cell": {"a": 7.81, "b": 11.611, "c": 6.4}, "sites": [["La", "8j", 0.248, 0.1109, 0], ["Se", "8j", 0.1367, 0.3566, 0], ["S", "4a", 0, 0, 0.25]], "relaxed_in": "r²SCAN+rVV10", "starting_structure": "a calculated one from the Alexandria database"}, "ground_state": {"method": "r²SCAN+rVV10", "program": "dft", "energy_above_hull_meV_per_atom": 102, "magnetic_order": "none"}, "notes_on_the_results": {"notes": ["Where the asymmetry is near 1, Vzz's sign and axis say little.", "The remaining notes are on the crystal's structure and ground state.", "At its size, the gap in r²SCAN+rVV10 is typically 20 to 40% too narrow, by our tests, and can be under half the real one."]}, "run_times": {"this_property": ["r²SCAN+rVV10 single point with electric field gradients (10 atoms, 144 k-points): 36 s on 4 vCPUs (Intel Xeon)."]}}